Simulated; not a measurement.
{"formula": "Am3SbTe2", "space_group": "Immm", "property": "magnetic ground state among collinear orders", "method": {"name": "r²SCAN+rVV10", "program": "dft", "known_error": "On compounds of Ce, Yb and the actinides in our tests, it told rightly whether a magnet has a net moment or is an antiferromagnet in 29 of 41, and gave moments to 30 of 43 that have no magnetic order."}, "notes": ["The moments are spins alone, and a site's is that within a sphere whose radius is about 0.4 of its atom's shortest bond.", "A label such as Am1 counts that element's sites, in the structure's order.", "The values with spin–orbit coupling rest on a further run, with no atom moved and the spins started along c. All the others leave it out.", "The polarisation is averaged over about 0.1 eV.", "Nearly all the compounds of Am from which the hull is built are copies of like elements' compounds, so a missing competing phase is likelier than usual.", "A partly filled 5f shell has several states in r²SCAN, and a calculation can end in one that is up to 0.1 eV per atom above the lowest, with another gap and another ranking of the magnetic orders. In our tests, r²SCAN's volumes for metals with moments on americium ran from 4 to 15% too large. In our tests against measurement, r²SCAN bound trivalent americium too weakly, by about 0.8 eV for each Am atom, and tetravalent by 0.4. So it can make americium divalent where it really isn't.", "The moments on americium are the spins alone, without the orbital moment. In trivalent americium, the usual kind, the orbital moment cancels the spin, so americium may really have no moment.", "r²SCAN+rVV10 can give a metal moments that are too large, or that the real one lacks, and can choose the wrong order."], "caution": "Some of these results are doubtful; see the notes after them.", "structure": {"cell": {"a": 4.514, "b": 6.384, "c": 13.563}, "sites": [["Am", "2a", 0, 0, 0], ["Am", "4i", 0, 0, 0.3367], ["Sb", "2d", 0.5, 0, 0.5], ["Te", "4j", 0.5, 0, 0.1684]], "relaxed_in": "r²SCAN+rVV10", "starting_structure": "a guess, made by putting other elements into another crystal's structure, with its cell estimated from like compounds, by learned potentials and a fit to DFT's volumes"}, "values": {"magnetic_order": "ferromagnetic", "kind_of_order_is_decided_in_this_method": true, "net_moment_μB_per_formula_unit": 20.0, "magnetisation_T": 1.19, "site_moments_μB": {"Am1": 6.47, "Am2": 6.45, "Sb": -0.2, "Te": -0.12}, "spin_polarisation_at_fermi_level_percent": 100, "whole_band_gap_of_the_insulating_spin_eV": 0.96, "with_spin_orbit": {"sizes_of_spin_moments_μB": {"Am": 6.26, "Sb": 0.17}, "net_spin_moment_μB_per_formula_unit": 19.58}, "without_it_on_the_same_k_points": {"sizes_of_spin_moments_μB": {"Am": 6.45, "Sb": 0.2}, "net_spin_moment_μB_per_formula_unit": 20.0}, "list_of_orders": [{"order": "parallel spins", "energy_meV_per_magnetic_atom": 0}, {"order": "spins opposed in none of the Am2–Am2 pairs at 4.43 Å, half of the Am1–Am2 pairs at 4.49 Å, half of the Am2–Am2 pairs at 4.56 Å, all at 6.38 Å and none of the Am1–Am2 pairs at 6.42 Å", "energy_meV_per_magnetic_atom": 40}, {"order": "spins opposed in none of the Am2–Am2 pairs at 4.43 Å, none of the Am1–Am2 pairs at 4.49 Å, all of the Am2–Am2 pairs at 4.56 Å, none at 6.38 Å and all of the Am1–Am2 pairs at 6.42 Å", "energy_meV_per_magnetic_atom": 42}, {"order": "spins opposed in all of the Am2–Am2 pairs at 4.43 Å, half of the Am1–Am2 pairs at 4.49 Å, half of the Am2–Am2 pairs at 4.56 Å, all at 6.38 Å and all of the Am1–Am2 pairs at 6.42 Å", "energy_meV_per_magnetic_atom": 63}]}, "ground_state": {"method": "r²SCAN+rVV10", "program": "dft", "energy_above_hull_meV_per_atom": 0}, "notes_on_the_results": {"notes": ["By their coarse meshes of k-points, the list's energies can be several meV off.", "The pairs that Te bridges at over 140° are Am–Te–Am at 6.38 Å (178°) and 6.42 Å (180°).", "This is the lowest state found from 12 collinear starts. The list's distances and energies, per Am, are from rougher runs with fewer k-points, on the structure relaxed from parallel spins. With the two compared states relaxed and with the full k-points, the best other state of short period (spins opposed in all of the Am2–Am2 pairs at 4.43 Å, half of Am1–Am2 at 4.49 Å, half of Am2–Am2 at 4.56 Å, all at 6.38 Å and all of Am1–Am2 at 6.42 Å) lies 60 meV per Am higher. An order that turns over less often, as with two layers up and two down, or unevenly, as with one spin in four, lies closer to parallel spins, at +40 meV per Am in the rougher runs, but isn't counted as the best other state. At least one more order whose period is longer than the shortest in its direction lies closer too, and isn't counted either. The list leaves out further states, from +45 up.", "It is a half-metal, with its gap in the minority spin. DFT can miss strong correlation in the 5f bands of americium, so the real states at the Fermi level may be quite different.", "Spin–orbit coupling takes the ground state's density of states at the Fermi level from 0.67 to 1.73 per eV per atom. So large a change may come from a sharp peak, and is then unreliable."]}}